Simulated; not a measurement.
{"formula": "PdCu2Au", "space_group": "Pmmn", "property": "Mössbauer parameters", "of": {"nucleus": "197Au"}, "method": {"name": "r²SCAN", "program": "dft", "known_error": "Those of linear gold(I) were 11 to 38% too small, and those of square-planar gold(III) up to 1.9 mm/s off, most of all where the measured one is near zero."}, "notes": ["Spin–orbit coupling is left out, which can move the gradients at and beside Au. In our tests it moved some heavy elements' by next to nothing, and Bi's in Bi₂Se₃ by over half."], "caution": "The crystal's structure or ground state is in some doubt; see the notes after the results.", "values": {"sites": {"Au": {"isomer_shift_mm_per_s": null, "quadrupole_splitting_mm_per_s": -0.54, "Vzz_1e21_V_per_m2": -5.11, "asymmetry": 0.19, "Vzz_axis": "along b (towards a neighbouring Pd)"}}}, "structure": {"origin_choice": 2, "cell": {"a": 4.383, "b": 5.729, "c": 4.405}, "sites": [["Pd", "2a", 0.25, 0.25, 0.2206], ["Cu", "4e", 0.25, 0, 0.7165], ["Au", "2b", 0.25, 0.75, 0.22]], "relaxed_in": "r²SCAN", "starting_structure": "a calculated one from the Open Quantum Materials Database"}, "ground_state": {"method": "r²SCAN", "program": "dft", "energy_above_hull_meV_per_atom": 13, "magnetic_order": "none"}, "notes_on_the_results": {"notes": ["The parameters are for atoms at rest. Velocities are for the γ ray of 77.3 keV. The splitting has the sign of eQVzz, for the ground level's tabulated quadrupole moment Q of +547 mb (Stone, IAEA, INDC(NDS)-0833, 2021).", "At Au the isomer shift comes out as +1.81 mm/s.", "By Löwdin's projections in the DFT code, Au's d orbitals hold 9.75 electrons, and dxy + dx²−y² − (dxz + dyz)/2 − dz² is +0.01, with z along the axis of Vzz. These counts move charge from anions to cations, so they compare only between sites with like neighbours, and to about 0.03 electron. A positive imbalance makes Vzz more positive, but uneven p orbitals, which aren't counted, often outweigh it.", "The isomer shift is against a source in Pt, from the density at the nucleus by a straight line that is fitted to the measured shifts of 12 sites. It misses those by nearly a fifth of their range, so the shift isn't given as a value.", "The remaining notes are on the crystal's structure and ground state.", "The crystal lies 13 meV per atom above another structure of this formula, one from OQMD in space group I4/mmm."]}, "run_times": {"this_property": ["r²SCAN single point with electric field gradients (8 atoms, 3,380 k-points): 2.3 min on 4 vCPUs (Intel Xeon).", "r²SCAN single point with electric field gradients on a coarser k-mesh as a check (8 atoms, 1,600 k-points): 49 s on 4 vCPUs (Intel Xeon).", "r²SCAN single point (8 atoms, 768 k-points): 54 s on 4 vCPUs (Intel Xeon).", "Together these used 16 vCPU-minutes."]}}